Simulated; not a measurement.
{"formula": "CrFe3", "space_group": "Cmmm", "property": "relaxed structure and formation energy", "method": {"name": "r²SCAN", "program": "dft", "known_error": "On magnetic metals in our tests, it missed measured formation enthalpies by 0.08 eV per atom and volumes by 2% on average. Its competing phases and elements may have used any of our builds. Put on one zero, their energies agreed within 0.13 meV per atom in nine of ten, but about one magnetic run in fifty ended in another state."}, "notes": ["A learned potential took the relaxation's first steps, and DFT finished it. No distortion of lower symmetry was looked for, except any that an order of spins or orbitals brings, so the crystal may be unstable against one.", "The hull is built from a list of measured and predicted phases of these elements, in the same method. Most of those were relaxed by a learned potential and then loosely by DFT, which in a few left the potential's cell as it was.", "In our tests the cohesive energies of 22 transition metals missed by 0.4 eV per atom on average, and a compound carries its elements' errors in proportion.", "The states at the Fermi level are averaged over about 0.1 eV.", "A label such as Fe1 counts that element's sites, in the structure's order.", "The formation energy is relative to antiferromagnetic bcc Cr and ferromagnetic bcc Fe.", "r²SCAN puts the magnetic metals Cr, Fe and Co too low in energy beside many of their compounds, so one that has been made can seem unstable, most of all where that element is among its competing phases. In our tests, the formation energies of CoSb, Co₂P, Zr₂Co, HfCo₂, FeGe, FeSi and Cr₃Si lay about 0.1 to 0.2 eV per atom above measured ones, but those of Pt's alloys with Cr or Fe (CrPt₃, FePt, FePt₃ and Fe₃Pt) lay about as far below.", "r²SCAN can give a metal moments that are too large, or that the real one lacks, and can choose the wrong order."], "values": {"formation_energy_eV_per_atom": 0.12, "energy_above_hull_meV_per_atom": 120, "cohesive_energy_eV_per_atom": 4.25, "band_gap_eV": 0.0, "states_at_fermi_level_per_eV_per_atom": 0.61, "unenhanced_sommerfeld_coefficient_mJ_per_K2_per_mol_of_atoms": 1.43, "density_g_per_cm3": 7.92, "volume_Å3_per_atom": 11.51, "magnetic_order": "ferrimagnetic", "kind_of_order_is_decided_in_this_method": true, "net_moment_μB_per_formula_unit": 6.82, "dimensions_of_bonding": 3, "is_polar": false, "nearest_neighbours_Å": {"Cr–Cr": 2.45, "Fe–Fe": 2.45}, "neighbours": {"Cr": "6 Cr (4 at 2.45 and 2 at 2.86 Å) and 8 Fe (4 at 2.47 and 4 at 2.83 Å)", "Fe1": "14 Fe (8 at 2.45 to 2.48 and 6 at 2.84 to 2.86 Å)", "Fe2": "10 Fe (6 at 2.45 to 2.48 and 4 at 2.84 to 2.86 Å) and 4 Cr (2 at 2.47 and 2 at 2.83 Å)"}, "lowest_mixture_of_other_formulas": [{"formula": "Fe", "share_of_atoms": 0.75}, {"formula": "Cr", "share_of_atoms": 0.25}], "energy_above_that_mixture_meV_per_atom": 120}, "structure": {"cell": {"a": 2.861, "b": 3.986, "c": 8.071}, "sites": [["Cr", "2a", 0, 0, 0], ["Fe", "2d", 0, 0, 0.5], ["Fe", "4l", 0, 0.5, 0.2496]], "relaxed_in": "r²SCAN", "before_relaxation": {"source": "a calculated one from the Alexandria database", "space_group": "Cmmm", "cell": {"a": 2.863, "b": 3.98, "c": 8.029}, "sites": [["Cr", "2a", 0, 0, 0], ["Fe", "2d", 0, 0, 0.5], ["Fe", "4l", 0, 0.5, 0.249]]}}, "notes_on_the_results": {"notes": ["Another structure of this formula, one from the Materials Project in space group Fm-3m, lies 20 meV per atom above the crystal.", "The relaxed crystal is itself among the listed phases, one from Alexandria."]}, "run_times": {"relaxation_and_ground_state": ["The learned potential PET-OMat, first guess at the structure, which DFT may not use (4 atoms): 8 s on 4 vCPUs (AMD EPYC).", "r²SCAN single point, 3 runs (4 atoms, spin-polarised): from 11 s (192 k-points) to 2.1 min (1,024 k-points, light settings) on 4 vCPUs (AMD EPYC), summing to 3.0 min.", "r²SCAN relaxation, 6 runs (spin-polarised): from 9 s (8 atoms, 420 k-points, 2 steps) to 27 s (4 atoms, 4,608 k-points, 6 steps) on 16 vCPUs (AMD EPYC), summing to 93 s.", "r²SCAN single point, 16 runs (light settings): from 4 s (4 atoms, 1,024 k-points) to 22 s (8 atoms, 512 k-points, spin-polarised) on 4 vCPUs (AMD EPYC), summing to 2.9 min.", "r²SCAN single point, 6 runs (8 atoms, spin-polarised): from 10 s (512 k-points, light settings) to 22 s (2,304 k-points) on 16 vCPUs (AMD EPYC), summing to 97 s.", "r²SCAN single point with band energies (4 atoms, 4,608 k-points, bands at 742 k-points, spin-polarised): 21 s on 16 vCPUs (AMD EPYC).", "Together these used 80 vCPU-minutes."]}}